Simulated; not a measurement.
{"formula": "Pd5ZnAs", "space_group": "P4/mmm", "property": "orbital make-up of the electronic states", "method": {"name": "r²SCAN, with Löwdin's projections of the states", "program": "our DFT code", "known_error": "In our tests on 61 crystals, our DFT code and VASP agreed within 0.05 eV on a centre and 1 point on a share nine times in ten, but another choice of orbitals often changes a share by 10 to 60% of itself, and typically moves a centre by 0.1 eV, or by 0.3 for an early metal's d and 0.7 for a metal's p."}, "notes": ["Our DFT code projects the states on free atoms' orbitals, made orthogonal by Löwdin's method, and our own script averages over energy, so counts and shares are approximate.", "A shell's centre is the mean energy of the middle 80% of its filled states, over all its element's atoms, and its marks are the means around their 10% and 90% points. Its count includes its share of the bonds, so a formally empty shell has one too.", "In our tests against measurement (in arXiv:1505.05245 and arXiv:2007.11150), r²SCAN put the d states of Zn and Cd 1.6 to 3.2 eV too high.", "Energies are from the Fermi level, and states are counted down to −12 eV, or −17 for Zn 3d, As 4s and As 4p. A shell may have gaps between its marks, so its centre is a mean and needn't be a level. Weight in a distant band can pull a mark far out, and the centre too.", "Densities of states are of both spins, and are converged to about 5%, except beside narrow peaks and in dips. Those at the Fermi level are averaged over about 0.1 eV, so beside a steep edge they take in its tail.", "The rest of the states lies in shells that aren't named, such as most elements' outer s, or in no orbital, as between the atoms. Most metals' empty p shells aren't projected on, so their neighbours' counts and shares take in part of that weight."], "values": {"filled_shells": {"Pd 4d": {"electrons_per_atom": 9.3, "centre_eV": -2.67, "lower_mark_eV": -4.8, "upper_mark_eV": -0.9}, "Zn 3d": {"electrons_per_atom": 10.0, "centre_eV": -6.76, "lower_mark_eV": -6.9, "upper_mark_eV": -6.2}, "As 4s": {"electrons_per_atom": 1.6, "centre_eV": -12.11, "lower_mark_eV": -12.8, "upper_mark_eV": -5.0}, "As 4p": {"electrons_per_atom": 3.4, "centre_eV": -4.73, "lower_mark_eV": -6.4, "upper_mark_eV": -0.8}}, "states_at_the_fermi_level_per_eV_per_atom": 0.31, "mean_states_per_eV_per_atom_in_ranges_from_the_fermi_level": {"−1.5 to 0 eV": 1.13, "−0.3 to 0 eV": 0.5, "0 to 0.3 eV": 0.25, "0 to 1.5 eV": 0.25}, "shares_at_the_fermi_level_percent": {"Pd 4d": 49, "As 4p": 19, "As 4s": 2, "Zn 3d": 1, "the rest": 29}, "states_at_the_fermi_level_per_eV_per_atom_of_its_element": {"Pd 4d": 0.21, "Zn 3d": 0.013, "As 4s": 0.044, "As 4p": 0.4}}, "structure": {"cell": {"a": 3.96, "c": 6.862}, "sites": [["Pd", "1a", 0, 0, 0], ["Pd", "4i", 0, 0.5, 0.2798], ["Zn", "1c", 0.5, 0.5, 0], ["As", "1b", 0, 0, 0.5]], "relaxed_in": "r²SCAN", "starting_structure": "a calculated one, made by putting other elements into a structure from the Materials Project or the Crystallography Open Database and relaxing it with the learned potential PET-OMat"}, "ground_state": {"method": "r²SCAN", "program": "our DFT code", "energy_above_hull_meV_per_atom": 0, "magnetic_order": "none"}, "notes_on_the_results": {"notes": ["Within 1.5 eV of the Fermi level the density of states, per eV and atom and averaged over about 0.1 eV, is highest (2.48) at the lower end of that range. Within 1.5 eV of the Fermi level it is lowest (0.16) at +0.55 eV."]}, "run_times": {"this_property": ["Our DFT code, r²SCAN single point with density of states (7 atoms, 405 k-points, 2,890-point k-mesh for the density of states): 33 s on 4 vCPUs (AMD EPYC)."]}}